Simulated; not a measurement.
{"formula": "MgTiO3", "space_group": "R3c", "property": "point defect", "of": {"defect": "Al on Ti's site"}, "method": {"name": "r²SCAN supercell at one k-point, searched from several starting structures in PBEsol, corrected for its size, and set against HSE06's band edges", "program": "VASP 6.6.1, with our DFT code for the band edges and the permittivity, and pydefect 0.10.1 for the correction", "known_error": "Twenty-four acceptors' levels were 0.26 eV from measured ones on average, and mostly too deep, and localised holes were up to 0.8 eV too deep; formation energies were 0.5 eV off for Schottky and Frenkel pairs, nearly all in halides, and a like calculation of neutral oxygen vacancies was 0.8 eV off."}, "notes": ["Charges from +3 to −1 were calculated, in a supercell of 80 atoms whose images lie 10.1 Å apart. There, at one mean-value k-point, away from Γ, VASP relaxed 14 defect structures with PBEsol, and then, with r²SCAN, the best at each charge that the defect held. A relaxation stops, often at its first step in the second functional, once it is predicted to gain under 4 meV more in the first or 8 meV in the second, and that gain is counted. One that runs out of steps may have up to 50 meV left. The size correction (after Kumagai and Oba) uses a static permittivity of 17 to 24 by axis.", "Each charge's spin was chosen in PBEsol, at a k-point that splits degenerate levels, so a higher one may be the true one. Only the nearest neighbours are listed, so longer bonds may be left out. In such a compound of Ti, HSE06's gap may be too wide as well as too narrow, and the levels' depths err with it. The edges' error also passes into the formation energies of charged states, and of those with a shallow or localised carrier.", "The remaining notes are on the crystal's structure and ground state.", "In a wide-gap oxide of Ti, V, Nb, Ta, Mo or W, the gap in r²SCAN is typically 0 to 15% below the measured edge of absorption, by our tests."], "caution": "Some of these results are doubtful; see the notes after them.", "structure": {"cell": {"a": 5.069, "c": 13.74}, "sites": [["Mg", "6a", 0, 0, 0], ["Ti", "6a", 0, 0, 0.2141], ["O", "18b", 0.0426, 0.3465, 0.2735]], "relaxed_in": "r²SCAN", "starting_structure": "a calculated one from the Materials Cloud three-dimensional crystals database, as copied in the data set Massive Atomic Diversity"}, "values": {"host_band_gap_eV": 5.11, "stable_charges": [0, -1], "further_charges_may_be_stable": true, "transition_levels": [{"charges": "0/-1", "above_valence_band_eV": 1.32, "below_conduction_band_eV": 3.79, "kind": "hole localised at the defect"}], "formation_energy_with_fermi_level_at_valence_band_top_eV": {"0": 1.91, "-1": 3.23}, "formation_energy_with_fermi_level_in_mid_gap_eV": 0.67, "growth_for_these_energies": {"favours_the_defect": "most", "chemical_potentials_from_elements_at_0_K_eV": {"Al": -6.74, "Ti": -7.89}, "in_equilibrium_with": ["O₂ gas at 1000 K and 1 bar", "solid Mg₂TiO₄ from the Materials Project", "solid MgAl₂O₄ from the Materials Project"]}, "unpaired_electrons": {"0": 1, "-1": 0}, "capture_of_a_carrier": {"charge_before": 0, "captures": "electron", "zero_phonon_line_eV": 3.79, "relaxation_energy_eV": 1.27, "mean_phonon_energy_meV": 60, "huang_rhys_factor": 21.0, "classical_barrier_to_nonradiative_capture_eV": 1.26, "emission_peak_if_radiative_eV": 2.53, "emission_width_at_300_K_eV": 0.72}}, "ground_state": {"method": "r²SCAN", "program": "our DFT code", "energy_above_hull_meV_per_atom": 21, "magnetic_order": "none"}, "notes_on_the_results": {"notes": ["Aligned by the mean electrostatic potential, HSE06's valence-band top lies 0.71 eV below r²SCAN's, and its conduction-band bottom 0.54 eV above r²SCAN's, whose gap is 3.86 eV with the supercell's settings. Unless it is said below, a deep level stays put while those edges move, so its depth changes by that edge's shift.", "At the level (0/−1) the hole is localised on a single O (one with 1 Al, 2 Mg and 1 Ti neighbours). Its energy is taken from the orbital that it empties, in the distorted cell with that orbital filled, since r²SCAN would spread it out, and moves with the valence-band top from r²SCAN to HSE06.", "At a charge of −1, it has 6 O at 1.87 to 2.07 Å, where Ti had 6 O at 1.85 to 2.14 Å. At a charge of +1, with two unpaired electrons and 78% of the atoms' spin on three O, it has 6 O at 1.89 to 1.92 Å, where Ti had 6 O at 1.85 to 2.14 Å, and lies 0.3 Å off the site. At a charge of +2, with one unpaired electron and 52% of the atoms' spin on two O, it has 6 O at 1.78 to 2.15 Å, where Ti had 6 O at 1.85 to 2.14 Å, and lies 0.5 Å off the site, and one O atom has moved 1.2 Å off its site. At a charge of 0 the defect has the localised hole. 76% of its orbital is on one O. The O's bond to Al, of 1.87 Å, lengthens by 0.03 Å, its 2 bonds to Mg, of 2.02 to 2.08 Å, lengthen by between 0.05 and 0.13 Å, and its bond to Ti, of 2.04 Å, lengthens by 0.32 Å. The O moves 0.18 Å relative to those neighbours.", "These energies put the crystal 1 meV per atom above its competing phases of other formulas, which is within the functional's error, so it is taken as level with them, which narrows the chemical potentials' range or fixes them.", "At a charge of 0 the defect can capture an electron from the conduction-band bottom, which frees 3.79 eV. The atoms then move, by 2.0 amu^½ Å in mass-weighted distance, and give 1.27 eV to phonons, so the emission peaks at 2.53 eV. Of that relaxation, 0.37 eV is the correction for the cell's size, mostly for the ions' polarisation beyond it. The motion and its forces are only those within the cell. By the forces that set off that motion, the phonons' mean energy is 60 meV, and so the Huang–Rhys factor is 21. That makes the band 0.65 eV wide at half its height in the cold, and 0.72 eV at 300 K. The two states' parabolas cross 1.3 eV up, which is the classical barrier to capture without light. Any error in HSE06's gap passes into these energies. Stiff modes rule the phonons' mean energy, so the Huang–Rhys factor is a lower bound. The electron is taken from its band's edge, though by this method it first traps itself in this crystal, by 0.50 eV, which would lower the zero-phonon line by as much. In our tests in GaN, this method's emission peaks were 0.15 to 0.9 eV too low.", "These further numbers aren't settled. A state at a charge of +3 isn't counted, since this method can't put a further, loosely held hole on the same footing as the trapped first one. If it is counted, then by r²SCAN's own states, at +3, +2, +1, 0 and −1, without the trapped one, (+3/+2) lies 0.25 eV above the valence-band top.", "At a charge of +2 the last hole lies on the host, is repelled by the defect, and is bound by less than the valence-band top moves from r²SCAN to HSE06, so that charge isn't counted. At a charge of +1, but for the move of the valence-band top to HSE06's, holes are bound hardly more deeply than in the perfect crystal, if at all, and may lie on the host. So that charge isn't counted. By this method a hole also traps itself in the perfect crystal, by 0.64 eV, so no more than the rest of its depth binds it to the defect. Whether a charge more positive than 0 is stable isn't known, since that turns on an energy that this method can't give.", "These numbers aren't settled, and are only for information. With the Fermi level at the valence-band top, the formation energy came out at 0.64 eV at a charge of +2 and 1.25 eV at +1. Counted from the valence-band top, the runs put the level (+2/+1) at 0.62 eV and the level (+1/0) at 0.66 eV.", "O₂ is taken as no richer than at 1000 K and 1 bar, and all else is at 0 K. With the Fermi level less than 1.88 eV below the conduction-band bottom its energy is below zero, so it would form until it had pushed the Fermi level back.", "The remaining notes are on the crystal's structure and ground state.", "The crystal lies 21 meV per atom above another structure of this formula, a measured one (COD 9003758) in space group R-3."]}, "run_times": {"this_property": ["Our DFT code, r²SCAN single point (10 atoms, 108 k-points): 6 s on 4 vCPUs (AMD EPYC).", "Our DFT code, HSE06 single point with band energies (10 atoms, 4×4×4 k-mesh, bands at 4 k-points): 18 s on 16 vCPUs (AMD EPYC).", "Our DFT code, r²SCAN single point with band energies (10 atoms, 6×6×6 k-mesh, bands at 4 k-points): 10 s on 4 vCPUs (AMD EPYC).", "Our DFT code, r²SCAN DFPT Γ-point phonons, permittivity and Born charges with their ground state (10 atoms, 108 k-points, further k-points of its own for the field's response): 14 s on 16 vCPUs (AMD EPYC).", "pydefect, finite-size charge corrections, 22 runs: 2 to 3 s each on 4 vCPUs (AMD EPYC), summing to 58 s.", "Its runs, timed or not, include those on the perfect crystal, and any on an element, but not those behind its hull of competing phases."]}}